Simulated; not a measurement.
{"formula": "TiTaMnFe", "space_group": "P4mm", "property": "relaxed structure and formation energy", "method": {"name": "r²SCAN", "program": "dft", "known_error": "On magnetic metals in our tests, it missed measured formation enthalpies by 0.08 eV per atom and volumes by 2% on average. Its competing phases and elements may have used any of our builds. Put on one zero, their energies agreed within 0.13 meV per atom in nine of ten, but about one magnetic run in fifty ended in another state."}, "notes": ["A learned potential took the relaxation's first steps, and DFT finished it. No distortion of lower symmetry was looked for, except any that an order of spins or orbitals brings, so the crystal may be unstable against one.", "The values with spin–orbit coupling rest on a further run, with no atom moved and the spins started along c. All the others leave it out.", "The hull is built from a list of measured and predicted phases of these elements, in the same method. Most of those were relaxed by a learned potential and then loosely by DFT, which in a few left the potential's cell as it was.", "In our tests the cohesive energies of 22 transition metals missed by 0.4 eV per atom on average, and a compound carries its elements' errors in proportion.", "The states at the Fermi level are averaged over about 0.1 eV.", "Our list of phases has no other structure of this formula, so none was compared.", "r²SCAN puts the magnetic metals Cr, Fe and Co too low in energy beside many of their compounds, so one that has been made can seem unstable, most of all where that element is among its competing phases. In our tests, the formation energies of CoSb, Co₂P, Zr₂Co, HfCo₂, FeGe, FeSi and Cr₃Si lay about 0.1 to 0.2 eV per atom above measured ones, but those of Pt's alloys with Cr or Fe (CrPt₃, FePt, FePt₃ and Fe₃Pt) lay about as far below."], "caution": "Some of these results are doubtful; see the notes after them.", "values": {"formation_energy_eV_per_atom": -0.145, "energy_above_hull_meV_per_atom": 35, "cohesive_energy_eV_per_atom": 5.28, "band_gap_eV": 0.0, "states_at_fermi_level_per_eV_per_atom": 0.28, "unenhanced_sommerfeld_coefficient_mJ_per_K2_per_mol_of_atoms": 0.65, "density_g_per_cm3": 10.43, "volume_Å3_per_atom": 13.52, "magnetic_order": "ferrimagnetic", "kind_of_order_is_decided_in_this_method": false, "net_moment_μB_per_formula_unit": 0.15, "formation_energy_with_spin_orbit_eV_per_atom": -0.152, "band_gap_with_spin_orbit_eV": 0.0, "states_at_fermi_level_with_spin_orbit_per_eV_per_atom": 0.28, "dimensions_of_bonding": 3, "is_polar": true, "nearest_neighbours_Å": {"Ti–Mn": 2.59, "Ta–Mn": 2.6, "Ti–Fe": 2.6}, "neighbours": {"Ti": "4 Mn at 2.59 Å, 4 Fe at 2.60 Å, 2 Ta at 2.96 and 3.01 Å and 4 Ti at 3.01 Å", "Ta": "4 Mn at 2.60 Å, 4 Fe at 2.61 Å, 2 Ti at 2.96 and 3.01 Å and 4 Ta at 3.01 Å", "Mn": "4 Ti at 2.59 Å, 4 Ta at 2.60 Å, 2 Fe at 2.97 and 3.01 Å and 4 Mn at 3.01 Å", "Fe": "4 Ti at 2.60 Å, 4 Ta at 2.61 Å, 2 Mn at 2.97 and 3.01 Å and 4 Fe at 3.01 Å"}, "lowest_mixture_of_other_formulas": [{"formula": "TiFe", "space_group": "Pm-3m", "share_of_atoms": 0.5, "formation_energy_eV_per_atom": -0.228, "structure_is_from": "the Materials Project"}, {"formula": "TaMn", "space_group": "Pm-3m", "share_of_atoms": 0.5, "formation_energy_eV_per_atom": -0.131, "structure_is_by_analogy": true}], "energy_above_that_mixture_meV_per_atom": 35}, "structure": {"cell": {"a": 3.008, "c": 5.976}, "sites": [["Ti", "1a", 0, 0, 0], ["Ta", "1a", 0, 0, 0.4958], ["Mn", "1b", 0.5, 0.5, 0.2468], ["Fe", "1b", 0.5, 0.5, 0.7499]], "relaxed_in": "r²SCAN", "before_relaxation": {"source": "a calculated one from the Alexandria database", "space_group": "P4mm", "cell": {"a": 3.016, "c": 6.005}, "sites": [["Ti", "1a", 0, 0, 0], ["Ta", "1a", 0, 0, 0.4954], ["Mn", "1b", 0.5, 0.5, 0.2447], ["Fe", "1b", 0.5, 0.5, 0.7509]]}}, "notes_on_the_results": {"notes": ["The formation energy is relative to ω-Ti (lower in r²SCAN than its usual form), bcc Ta, antiferromagnetic δ-Mn (lower in r²SCAN than its usual form) and ferromagnetic bcc Fe.", "The magnetic order is undecided, since the lowest states are too close to rank with confidence. DFT often gives a metal weak moments that the real one lacks, so this one's may not be real.", "Its electrons could fill whole bands, but these overlap the next by at least 1.39 eV."]}, "run_times": {"relaxation_and_ground_state": ["The learned potential PET-OMat, first guess at the structure, which DFT may not use (4 atoms): 8 s on 4 vCPUs (Intel Xeon).", "r²SCAN single point, 19 runs: from 7 s (4 atoms, 810 k-points, light settings) to 52 s (8 atoms, 400 k-points, spin-polarised, light settings) on 4 vCPUs, summing to 9.0 min.", "r²SCAN single point, 2 runs (spin-polarised): 34 s (16 atoms, 250 k-points, light settings) and 38 s (8 atoms, 1,944 k-points) on 16 vCPUs (AMD EPYC).", "r²SCAN relaxation, 5 runs (4 atoms): from 27 s (648 k-points, 7 steps) to 72 s (576 k-points, spin-polarised, 10 steps) on 4 vCPUs, summing to 3.4 min.", "r²SCAN relaxation, 6 runs: from 14 s (4 atoms, 3,888 k-points, 5 steps) to 54 s (4 atoms, 3,872 k-points, spin-polarised, 6 steps) on 16 vCPUs, summing to 3.0 min.", "r²SCAN single point, 2 runs (4 atoms, spin-polarised, light settings): 40 s (810 k-points) and 41 s (784 k-points) on 4 vCPUs (AMD EPYC).", "r²SCAN single point with band energies (4 atoms, 3,888 k-points, bands at 364 k-points, spin-polarised): 21 s on 16 vCPUs (AMD EPYC).", "r²SCAN single point with density of states (4 atoms, 2,744 k-points, spin-polarised): 48 s on 4 vCPUs (AMD EPYC).", "r²SCAN+SOC single point with density of states (4 atoms, 2,744 k-points): 35 s on 16 vCPUs (AMD EPYC).", "Together these used 2.3 vCPU-hours."]}}